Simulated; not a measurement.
{"material": "amorphous Sr₀.₆Zr₀.₄O₁.₀₂N₀.₂₅ on GaN", "family": "amorphous insulators on GaN and silicon carbide", "design": {"channel": "GaN", "host": "Sr", "guest": "Zr", "share": 0.4, "nitrogen": 0.2}, "what": "one periodic stack of amorphous Sr₀.₆Zr₀.₄O₁.₀₂N₀.₂₅ and GaN(0001), with two interfaces", "formula": "Ga120Sr29Zr19H18N134O55", "method": "Quenched from the melt with the learned potential PET-MAD, and partly relaxed in r²SCAN with the channel's inner planes held. The barriers use this stack's line-up, HSE06 edges for the channel, and dielectric-dependent PBE0 edges for the vibrating glass. The channel is two mirrored halves, whose backs are capped with hydrogen and face each other across a gap.", "check_against_measurements": {"summary": "Barriers for holes were compared with 18 photoemission values from three groups, mostly of simple oxides on GaN. A change of insulator within one group's values was 0.63 eV off, against 1.03 eV for predicting no change, but among the metal oxides alone it was hardly better than predicting no change. Barriers for electrons failed the same check (1.6 eV off, no better than no change), and oxynitrides, the interface's own dipole and the other properties are unchecked.", "properties": {"barrier for holes": {"bar": "missed, with an error in a change of 0.63 eV, where 0.5 was allowed and predicting no change gives 1.03", "least_change_taken_as_resolved": "0.65 eV"}}, "failed": {"barrier for electrons": "an error in a change of 1.63 eV, against a bar of 0.50 and 1.60 for predicting no change"}}, "known_limit": "Against 12 measured cases on GaN and SiC, ten of this method's conduction edges were within about 0.8 eV, as often high as low. MgO's was about 3 eV too low, and that of an oxide of Al and Ti 1.5 eV too high. So a change in the barrier for electrons between insulators was no better than predicting none.", "caveats": ["By our own rule, a cell is partly crystallised if its cations' strongest Bragg peak is over half a perfect crystal's. Glassy ones have 0.15 to 0.4 of it, and some lie between.", "The hybrid's gaps of these glasses can miss those of real films by about 2 eV either way. Silica's is 9.9 eV against a measured 8.9 (Afanas'ev and Stesmans, 2000), and MgO's barriers on GaN are 2.3 eV for holes and 0.1 for electrons, against a measured 1.2 and 2.8 (Supardan and colleagues, 2019)."], "quench_ps": 13.8, "partly_crystallised": false, "strongest_bragg_peak_of_the_cations": 0.296, "barriers_ev": {"electrons": 1.055, "holes": -0.395}, "r2scan_gap_at_one_k_point_ev": 1.345, "largest_force_left_ev_angstrom": 0.368, "structure_from_learned_potential": {"lattice_angstrom": [[9.567, 5.524, 0.0], [-9.567, 5.524, 0.0], [0.0, 0.0, 51.103]], "sites_fractional": [["Ga", 0.0031, 0.5062, 0.5403], ["Ga", 0.172, 0.8561, 0.5514], ["Ga", 0.0001, 0.024, 0.5466], ["Ga", 0.1543, 0.3131, 0.5523], ["Ga", 0.3295, 0.6557, 0.5518], ["Ga", 0.3335, 0.1814, 0.5499], ["Ga", 0.5068, 0.4961, 0.5531], ["Ga", 0.6704, 0.8317, 0.5487], ["Ga", 0.5051, 0.996, 0.55], ["Ga", 0.6653, 0.3274, 0.549], ["Ga", 0.8378, 0.6697, 0.5487], ["Ga", 0.8544, 0.1648, 0.5467], ["N", 0.1697, 0.6789, 0.5384], ["N", 0.3439, 0.0118, 0.5381], ["N", 0.1713, 0.1687, 0.5336], ["N", 0.3316, 0.4881, 0.5397], ["N", 0.4965, 0.8246, 0.5378], ["N", 0.507, 0.3368, 0.5365], ["N", 0.6675, 0.6635, 0.5374], ["N", 0.8257, 0.9924, 0.533], ["N", 0.6773, 0.1647, 0.5383], ["N", 0.8316, 0.4996, 0.5362], ["N", 0.0002, 0.8448, 0.538], ["N", 0.0073, 0.3431, 0.5346], ["Ga", 0.1709, 0.6716, 0.4981], ["Ga", 0.3352, 0.0028, 0.4992], ["Ga", 0.1679, 0.1675, 0.4969], ["Ga", 0.3331, 0.4969, 0.5002], ["Ga", 0.4998, 0.8321, 0.4989], ["Ga", 0.5, 0.3342, 0.4985], ["Ga", 0.6655, 0.6656, 0.4988], ["Ga", 0.832, 0.9981, 0.4963], ["Ga", 0.6678, 0.166, 0.4988], ["Ga", 0.8305, 0.4996, 0.4972], ["Ga", 0.0004, 0.8354, 0.4988], ["Ga", 0.0017, 0.3327, 0.4967], ["N", 0.0, 0.5, 0.4857], ["N", 0.1667, 0.8333, 0.4857], ["N", 0.0, 0.0, 0.4857], ["N", 0.1667, 0.3333, 0.4857], ["N", 0.3333, 0.6667, 0.4857], ["N", 0.3333, 0.1667, 0.4857], ["N", 0.5, 0.5, 0.4857], ["N", 0.6667, 0.8333, 0.4857], ["N", 0.5, 0.0, 0.4857], ["N", 0.6667, 0.3333, 0.4857], ["N", 0.8333, 0.6667, 0.4857], ["N", 0.8333, 0.1667, 0.4857], ["Ga", 0.0, 0.5, 0.4474], ["Ga", 0.1667, 0.8333, 0.4474], ["Ga", 0.0, 0.0, 0.4474], ["Ga", 0.1667, 0.3333, 0.4474], ["Ga", 0.3333, 0.6667, 0.4474], ["Ga", 0.3333, 0.1667, 0.4474], ["Ga", 0.5, 0.5, 0.4474], ["Ga", 0.6667, 0.8333, 0.4474], ["Ga", 0.5, 0.0, 0.4474], ["Ga", 0.6667, 0.3333, 0.4474], ["Ga", 0.8333, 0.6667, 0.4474], ["Ga", 0.8333, 0.1667, 0.4474], ["N", 0.1667, 0.6667, 0.4349], ["N", 0.3333, 1.0, 0.4349], ["N", 0.1667, 0.1667, 0.4349], ["N", 0.3333, 0.5, 0.4349], ["N", 0.5, 0.8333, 0.4349], ["N", 0.5, 0.3333, 0.4349], ["N", 0.6667, 0.6667, 0.4349], ["N", 0.8333, 1.0, 0.4349], ["N", 0.6667, 0.1667, 0.4349], ["N", 0.8333, 0.5, 0.4349], ["N", 0.0, 0.8333, 0.4349], ["N", 1.0, 0.3333, 0.4349], ["Ga", 0.1667, 0.6667, 0.3966], ["Ga", 0.3333, 1.0, 0.3966], ["Ga", 0.1667, 0.1667, 0.3966], ["Ga", 0.3333, 0.5, 0.3966], ["Ga", 0.5, 0.8333, 0.3966], ["Ga", 0.5, 0.3333, 0.3966], ["Ga", 0.6667, 0.6667, 0.3966], ["Ga", 0.8333, 1.0, 0.3966], ["Ga", 0.6667, 0.1667, 0.3966], ["Ga", 0.8333, 0.5, 0.3966], ["Ga", 0.0, 0.8333, 0.3966], ["Ga", 1.0, 0.3333, 0.3966], ["N", 0.0, 0.5, 0.384], ["N", 0.1667, 0.8333, 0.384], ["N", 0.0, 0.0, 0.384], ["N", 0.1667, 0.3333, 0.384], ["N", 0.3333, 0.6667, 0.384], ["N", 0.3333, 0.1667, 0.384], ["N", 0.5, 0.5, 0.384], ["N", 0.6667, 0.8333, 0.384], ["N", 0.5, 0.0, 0.384], ["N", 0.6667, 0.3333, 0.384], ["N", 0.8333, 0.6667, 0.384], ["N", 0.8333, 0.1667, 0.384], ["Ga", 0.0, 0.5, 0.3457], ["Ga", 0.1667, 0.8333, 0.3457], ["Ga", 0.0, 0.0, 0.3457], ["Ga", 0.1667, 0.3333, 0.3457], ["Ga", 0.3333, 0.6667, 0.3457], ["Ga", 0.3333, 0.1667, 0.3457], ["Ga", 0.5, 0.5, 0.3457], ["Ga", 0.6667, 0.8333, 0.3457], ["Ga", 0.5, 0.0, 0.3457], ["Ga", 0.6667, 0.3333, 0.3457], ["Ga", 0.8333, 0.6667, 0.3457], ["Ga", 0.8333, 0.1667, 0.3457], ["N", 0.1667, 0.6667, 0.3332], ["N", 0.3333, 1.0, 0.3332], ["N", 0.1667, 0.1667, 0.3332], ["N", 0.3333, 0.5, 0.3332], ["N", 0.5, 0.8333, 0.3332], ["N", 0.5, 0.3333, 0.3332], ["N", 0.6667, 0.6667, 0.3332], ["N", 0.8333, 1.0, 0.3332], ["N", 0.6667, 0.1667, 0.3332], ["N", 0.8333, 0.5, 0.3332], ["N", 0.0, 0.8333, 0.3332], ["N", 1.0, 0.3333, 0.3332], ["H", 0.3333, 1.0, 0.3133], ["H", 0.1667, 0.1667, 0.3133], ["H", 0.3333, 0.5, 0.3133], ["H", 0.5, 0.8333, 0.3133], ["H", 0.6667, 0.6667, 0.3133], ["H", 0.6667, 0.1667, 0.3133], ["H", 0.8333, 0.5, 0.3133], ["H", 0.0, 0.8333, 0.3133], ["H", 1.0, 0.3333, 0.3133], ["Ga", 0.9992, 0.5103, 0.0017], ["Ga", 0.1834, 0.8429, 0.9968], ["Ga", 0.0073, 0.0029, 0.996], ["Ga", 0.163, 0.3362, 0.0004], ["Ga", 0.3316, 0.6659, 0.0078], ["Ga", 0.3361, 0.1717, 0.0002], ["Ga", 0.4991, 0.5045, 0.9963], ["Ga", 0.6676, 0.834, 0.9997], ["Ga", 0.5004, 0.0038, 0.007], ["Ga", 0.6677, 0.339, 0.0012], ["Ga", 0.8321, 0.669, 0.9984], ["Ga", 0.8385, 0.1751, 0.9992], ["N", 0.1701, 0.6744, 0.0134], ["N", 0.3361, 0.0052, 0.014], ["N", 0.1663, 0.1703, 0.0119], ["N", 0.3338, 0.5004, 0.0129], ["N", 0.5002, 0.8351, 0.0129], ["N", 0.5005, 0.3396, 0.0126], ["N", 0.6653, 0.669, 0.0121], ["N", 0.8361, 0.0045, 0.011], ["N", 0.6696, 0.1696, 0.0124], ["N", 0.8329, 0.5054, 0.0136], ["N", 0.008, 0.8351, 0.0099], ["N", 0.9986, 0.3405, 0.013], ["Ga", 0.1651, 0.6682, 0.0518], ["Ga", 0.3311, 0.0002, 0.0519], ["Ga", 0.1656, 0.1659, 0.0502], ["Ga", 0.3341, 0.4973, 0.0515], ["Ga", 0.5022, 0.8338, 0.0525], ["Ga", 0.4997, 0.3344, 0.0504], ["Ga", 0.6665, 0.6659, 0.0501], ["Ga", 0.8351, 0.0009, 0.0497], ["Ga", 0.6696, 0.1693, 0.0515], ["Ga", 0.8331, 0.5016, 0.0512], ["Ga", 0.0009, 0.8337, 0.0491], ["Ga", 0.9999, 0.3341, 0.051], ["N", 0.0, 0.5, 0.0633], ["N", 0.1667, 0.8333, 0.0633], ["N", 0.0, 0.0, 0.0633], ["N", 0.1667, 0.3333, 0.0633], ["N", 0.3333, 0.6667, 0.0633], ["N", 0.3333, 0.1667, 0.0633], ["N", 0.5, 0.5, 0.0633], ["N", 0.6667, 0.8333, 0.0633], ["N", 0.5, 0.0, 0.0633], ["N", 0.6667, 0.3333, 0.0633], ["N", 0.8333, 0.6667, 0.0633], ["N", 0.8333, 0.1667, 0.0633], ["Ga", 0.0, 0.5, 0.1016], ["Ga", 0.1667, 0.8333, 0.1016], ["Ga", 0.0, 0.0, 0.1016], ["Ga", 0.1667, 0.3333, 0.1016], ["Ga", 0.3333, 0.6667, 0.1016], ["Ga", 0.3333, 0.1667, 0.1016], ["Ga", 0.5, 0.5, 0.1016], ["Ga", 0.6667, 0.8333, 0.1016], ["Ga", 0.5, 0.0, 0.1016], ["Ga", 0.6667, 0.3333, 0.1016], ["Ga", 0.8333, 0.6667, 0.1016], ["Ga", 0.8333, 0.1667, 0.1016], ["N", 0.1667, 0.6667, 0.1142], ["N", 0.3333, 1.0, 0.1142], ["N", 0.1667, 0.1667, 0.1142], ["N", 0.3333, 0.5, 0.1142], ["N", 0.5, 0.8333, 0.1142], ["N", 0.5, 0.3333, 0.1142], ["N", 0.6667, 0.6667, 0.1142], ["N", 0.8333, 1.0, 0.1142], ["N", 0.6667, 0.1667, 0.1142], ["N", 0.8333, 0.5, 0.1142], ["N", 0.0, 0.8333, 0.1142], ["N", 1.0, 0.3333, 0.1142], ["Ga", 0.1667, 0.6667, 0.1525], ["Ga", 0.3333, 1.0, 0.1525], ["Ga", 0.1667, 0.1667, 0.1525], ["Ga", 0.3333, 0.5, 0.1525], ["Ga", 0.5, 0.8333, 0.1525], ["Ga", 0.5, 0.3333, 0.1525], ["Ga", 0.6667, 0.6667, 0.1525], ["Ga", 0.8333, 1.0, 0.1525], ["Ga", 0.6667, 0.1667, 0.1525], ["Ga", 0.8333, 0.5, 0.1525], ["Ga", 0.0, 0.8333, 0.1525], ["Ga", 1.0, 0.3333, 0.1525], ["N", 0.0, 0.5, 0.165], ["N", 0.1667, 0.8333, 0.165], ["N", 0.0, 0.0, 0.165], ["N", 0.1667, 0.3333, 0.165], ["N", 0.3333, 0.6667, 0.165], ["N", 0.3333, 0.1667, 0.165], ["N", 0.5, 0.5, 0.165], ["N", 0.6667, 0.8333, 0.165], ["N", 0.5, 0.0, 0.165], ["N", 0.6667, 0.3333, 0.165], ["N", 0.8333, 0.6667, 0.165], ["N", 0.8333, 0.1667, 0.165], ["Ga", 0.0, 0.5, 0.2033], ["Ga", 0.1667, 0.8333, 0.2033], ["Ga", 0.0, 0.0, 0.2033], ["Ga", 0.1667, 0.3333, 0.2033], ["Ga", 0.3333, 0.6667, 0.2033], ["Ga", 0.3333, 0.1667, 0.2033], ["Ga", 0.5, 0.5, 0.2033], ["Ga", 0.6667, 0.8333, 0.2033], ["Ga", 0.5, 0.0, 0.2033], ["Ga", 0.6667, 0.3333, 0.2033], ["Ga", 0.8333, 0.6667, 0.2033], ["Ga", 0.8333, 0.1667, 0.2033], ["N", 0.1667, 0.6667, 0.2158], ["N", 0.3333, 1.0, 0.2158], ["N", 0.1667, 0.1667, 0.2158], ["N", 0.3333, 0.5, 0.2158], ["N", 0.5, 0.8333, 0.2158], ["N", 0.5, 0.3333, 0.2158], ["N", 0.6667, 0.6667, 0.2158], ["N", 0.8333, 1.0, 0.2158], ["N", 0.6667, 0.1667, 0.2158], ["N", 0.8333, 0.5, 0.2158], ["N", 0.0, 0.8333, 0.2158], ["N", 1.0, 0.3333, 0.2158], ["H", 0.3333, 1.0, 0.2358], ["H", 0.1667, 0.1667, 0.2358], ["H", 0.3333, 0.5, 0.2358], ["H", 0.5, 0.8333, 0.2358], ["H", 0.6667, 0.6667, 0.2358], ["H", 0.6667, 0.1667, 0.2358], ["H", 0.8333, 0.5, 0.2358], ["H", 0.0, 0.8333, 0.2358], ["H", 1.0, 0.3333, 0.2358], ["Zr", 0.9113, 0.0684, 0.8323], ["Sr", 0.7696, 0.7604, 0.886], ["Zr", 0.3593, 0.0425, 0.9347], ["O", 0.2979, 0.6197, 0.5865], ["Sr", 0.696, 0.2199, 0.9301], ["O", 0.4991, 0.2644, 0.9246], ["Zr", 0.6183, 0.113, 0.6651], ["Sr", 0.9716, 0.2656, 0.7714], ["O", 0.7144, 0.8605, 0.5845], ["O", 0.8675, 0.6577, 0.585], ["O", 0.781, 0.0179, 0.7499], ["O", 0.7571, 0.602, 0.7565], ["Sr", 0.7616, 0.6486, 0.8104], ["N", 0.4883, 0.5055, 0.9597], ["Zr", 0.1062, 0.0071, 0.7978], ["N", 0.3429, 0.6294, 0.7155], ["O", 0.967, 0.9427, 0.8552], ["Sr", 0.4949, 0.3548, 0.8811], ["Zr", 0.5203, 0.6888, 0.8445], ["O", 0.4787, 0.7165, 0.6308], ["O", 0.2633, 0.3268, 0.8913], ["O", 0.4677, 0.1768, 0.7137], ["Sr", 0.572, 0.0341, 0.7288], ["Zr", 0.8639, 0.5012, 0.8875], ["O", 0.5448, 0.6457, 0.8039], ["N", 0.5294, 0.2797, 0.7705], ["Zr", 0.0615, 0.4453, 0.9433], ["Sr", 0.9515, 0.8944, 0.6007], ["O", 0.6583, 0.3172, 0.5858], ["O", 0.8474, 0.4759, 0.7983], ["N", 0.0469, 0.2686, 0.7205], ["Sr", 0.1333, 0.6388, 0.8142], ["Zr", 0.5873, 0.881, 0.6097], ["O", 0.9227, 0.1931, 0.8609], ["O", 0.8935, 0.4549, 0.6183], ["O", 0.6451, 0.6415, 0.692], ["Sr", 0.3128, 0.4337, 0.8022], ["O", 0.9932, 0.537, 0.8557], ["O", 0.1935, 0.897, 0.8174], ["O", 0.0973, 0.699, 0.6461], ["O", 0.1716, 0.8889, 0.5868], ["Sr", 0.4537, 0.7416, 0.9307], ["N", 0.2135, 0.0017, 0.9088], ["O", 0.3706, 0.3818, 0.7259], ["O", 0.9228, 0.399, 0.9125], ["N", 0.9321, 0.9161, 0.6999], ["O", 0.8261, 0.3379, 0.7417], ["Sr", 0.0265, 0.7909, 0.9401], ["Sr", 0.3598, 0.4804, 0.6148], ["O", 0.1523, 0.737, 0.7361], ["Sr", 0.9866, 0.8051, 0.7402], ["O", 0.7007, 0.528, 0.9071], ["N", 0.0996, 0.1792, 0.811], ["Sr", 0.4034, 0.0234, 0.79], ["Sr", 0.3938, 0.1001, 0.6058], ["Zr", 0.3749, 0.2167, 0.742], ["O", 0.6469, 0.8506, 0.9642], ["O", 0.8123, 0.9832, 0.9102], ["Zr", 0.8974, 0.3255, 0.7048], ["Sr", 0.6518, 0.003, 0.8801], ["O", 0.9018, 0.8816, 0.7936], ["Sr", 0.5094, 0.7403, 0.6755], ["Sr", 0.6639, 0.893, 0.7881], ["N", 0.989, 0.1648, 0.5742], ["Sr", 0.9247, 0.0853, 0.6573], ["N", 0.0607, 0.4622, 0.6809], ["Sr", 0.2058, 0.7548, 0.6892], ["Sr", 0.1189, 0.6641, 0.6024], ["O", 0.1488, 0.3601, 0.9652], ["Sr", 0.0611, 0.1041, 0.8922], ["Zr", 0.7241, 0.5003, 0.6064], ["O", 0.8066, 0.646, 0.9629], ["O", 0.7586, 0.332, 0.6769], ["Zr", 0.2789, 0.68, 0.7504], ["O", 0.5189, 0.9875, 0.5865], ["N", 0.784, 0.1106, 0.6942], ["O", 0.3293, 0.1454, 0.9657], ["O", 0.5633, 0.5158, 0.589], ["N", 0.6977, 0.0438, 0.6353], ["O", 0.1811, 0.52, 0.7785], ["Sr", 0.8166, 0.3156, 0.8338], ["O", 0.9316, 0.6451, 0.6892], ["O", 0.475, 0.9401, 0.6834], ["Zr", 0.9319, 0.5209, 0.6578], ["O", 0.3147, 0.2348, 0.5831], ["O", 0.5111, 0.1892, 0.6467], ["O", 0.8473, 0.1877, 0.9621], ["O", 0.0218, 0.5582, 0.9666], ["O", 0.5264, 0.7488, 0.8833], ["O", 0.8688, 0.8653, 0.6432], ["Zr", 0.6401, 0.477, 0.9452], ["Sr", 0.2868, 0.2957, 0.9387], ["N", 0.4395, 0.854, 0.7662], ["O", 0.7429, 0.5488, 0.6447], ["Zr", 0.7366, 0.4185, 0.7649], ["O", 0.7001, 0.3224, 0.8722], ["O", 0.6822, 0.3449, 0.9659], ["N", 0.9928, 0.9929, 0.9595], ["O", 0.8072, 0.1342, 0.8069], ["O", 0.33, 0.4246, 0.6675], ["O", 0.959, 0.708, 0.8942], ["Zr", 0.8276, 0.0012, 0.9488], ["Sr", 0.1654, 0.4603, 0.8764], ["O", 0.3073, 0.5846, 0.8378], ["Zr", 0.8353, 0.7454, 0.6757], ["Sr", 0.5344, 0.3744, 0.6783], ["Sr", 0.1369, 0.8667, 0.8667], ["O", 0.2161, 0.5649, 0.9213], ["O", 0.2497, 0.8643, 0.9625], ["Zr", 0.2299, 0.4301, 0.6999], ["Zr", 0.8988, 0.0594, 0.7188], ["Sr", 0.8038, 0.2277, 0.6013], ["N", 0.2089, 0.0491, 0.7631], ["Sr", 0.5597, 0.6099, 0.7361], ["O", 0.62, 0.5847, 0.8526], ["O", 0.5068, 0.9883, 0.9208], ["O", 0.6792, 0.8926, 0.8389]]}, "structure_after_r2scan": {"lattice_angstrom": [[9.567, 5.524, 0.0], [-9.567, 5.524, 0.0], [0.0, 0.0, 51.103]], "sites_fractional": [["Ga", 0.0029, 0.5026, 0.5419], ["Ga", 0.1698, 0.849, 0.5518], ["Ga", 0.9989, 0.0247, 0.5476], ["Ga", 0.1507, 0.3203, 0.5536], ["Ga", 0.3149, 0.6385, 0.5509], ["Ga", 0.3294, 0.1787, 0.5505], ["Ga", 0.508, 0.4951, 0.5516], ["Ga", 0.6684, 0.8276, 0.5485], ["Ga", 0.5023, 0.9888, 0.5502], ["Ga", 0.6616, 0.3217, 0.5491], ["Ga", 0.8368, 0.6664, 0.5489], ["Ga", 0.852, 0.1615, 0.5471], ["N", 0.1674, 0.6762, 0.5374], ["N", 0.3417, 0.0084, 0.5387], ["N", 0.1692, 0.1724, 0.5344], ["N", 0.3352, 0.4854, 0.5381], ["N", 0.4907, 0.8154, 0.5382], ["N", 0.504, 0.3315, 0.5364], ["N", 0.6691, 0.6616, 0.5368], ["N", 0.824, 0.9899, 0.5329], ["N", 0.6742, 0.1594, 0.5381], ["N", 0.8303, 0.4953, 0.5367], ["N", 0.9997, 0.8439, 0.5386], ["N", 0.0036, 0.3392, 0.5344], ["Ga", 0.1697, 0.6709, 0.4982], ["Ga", 0.3348, 0.0024, 0.4997], ["Ga", 0.1678, 0.168, 0.4977], ["Ga", 0.3335, 0.4962, 0.4998], ["Ga", 0.4985, 0.8301, 0.4992], ["Ga", 0.4993, 0.3333, 0.4987], ["Ga", 0.666, 0.6654, 0.4986], ["Ga", 0.8323, 0.9982, 0.4964], ["Ga", 0.6677, 0.1653, 0.499], ["Ga", 0.8308, 0.4993, 0.4977], ["Ga", 0.0003, 0.8357, 0.4993], ["Ga", 0.0016, 0.3328, 0.4969], ["N", 0.0, 0.5, 0.4857], ["N", 0.1667, 0.8333, 0.4857], ["N", 0.0, 0.0, 0.4857], ["N", 0.1667, 0.3333, 0.4857], ["N", 0.3333, 0.6667, 0.4857], ["N", 0.3333, 0.1667, 0.4857], ["N", 0.5, 0.5, 0.4857], ["N", 0.6667, 0.8333, 0.4857], ["N", 0.5, 0.0, 0.4857], ["N", 0.6667, 0.3333, 0.4857], ["N", 0.8333, 0.6667, 0.4857], ["N", 0.8333, 0.1667, 0.4857], ["Ga", 0.0, 0.5, 0.4474], ["Ga", 0.1667, 0.8333, 0.4474], ["Ga", 0.0, 0.0, 0.4474], ["Ga", 0.1667, 0.3333, 0.4474], ["Ga", 0.3333, 0.6667, 0.4474], ["Ga", 0.3333, 0.1667, 0.4474], ["Ga", 0.5, 0.5, 0.4474], ["Ga", 0.6667, 0.8333, 0.4474], ["Ga", 0.5, 0.0, 0.4474], ["Ga", 0.6667, 0.3333, 0.4474], ["Ga", 0.8333, 0.6667, 0.4474], ["Ga", 0.8333, 0.1667, 0.4474], ["N", 0.1667, 0.6667, 0.4349], ["N", 0.3333, 1.0, 0.4349], ["N", 0.1667, 0.1667, 0.4349], ["N", 0.3333, 0.5, 0.4349], ["N", 0.5, 0.8333, 0.4349], ["N", 0.5, 0.3333, 0.4349], ["N", 0.6667, 0.6667, 0.4349], ["N", 0.8333, 1.0, 0.4349], ["N", 0.6667, 0.1667, 0.4349], ["N", 0.8333, 0.5, 0.4349], ["N", 0.0, 0.8333, 0.4349], ["N", 1.0, 0.3333, 0.4349], ["Ga", 0.1667, 0.6667, 0.3966], ["Ga", 0.3333, 1.0, 0.3966], ["Ga", 0.1667, 0.1667, 0.3966], ["Ga", 0.3333, 0.5, 0.3966], ["Ga", 0.5, 0.8333, 0.3966], ["Ga", 0.5, 0.3333, 0.3966], ["Ga", 0.6667, 0.6667, 0.3966], ["Ga", 0.8333, 1.0, 0.3966], ["Ga", 0.6667, 0.1667, 0.3966], ["Ga", 0.8333, 0.5, 0.3966], ["Ga", 0.0, 0.8333, 0.3966], ["Ga", 1.0, 0.3333, 0.3966], ["N", 0.0, 0.5, 0.384], ["N", 0.1667, 0.8333, 0.384], ["N", 0.0, 0.0, 0.384], ["N", 0.1667, 0.3333, 0.384], ["N", 0.3333, 0.6667, 0.384], ["N", 0.3333, 0.1667, 0.384], ["N", 0.5, 0.5, 0.384], ["N", 0.6667, 0.8333, 0.384], ["N", 0.5, 0.0, 0.384], ["N", 0.6667, 0.3333, 0.384], ["N", 0.8333, 0.6667, 0.384], ["N", 0.8333, 0.1667, 0.384], ["Ga", 0.0, 0.5, 0.3457], ["Ga", 0.1667, 0.8333, 0.3457], ["Ga", 0.0, 0.0, 0.3457], ["Ga", 0.1667, 0.3333, 0.3457], ["Ga", 0.3333, 0.6667, 0.3457], ["Ga", 0.3333, 0.1667, 0.3457], ["Ga", 0.5, 0.5, 0.3457], ["Ga", 0.6667, 0.8333, 0.3457], ["Ga", 0.5, 0.0, 0.3457], ["Ga", 0.6667, 0.3333, 0.3457], ["Ga", 0.8333, 0.6667, 0.3457], ["Ga", 0.8333, 0.1667, 0.3457], ["N", 0.1667, 0.6667, 0.3332], ["N", 0.3333, 1.0, 0.3332], ["N", 0.1667, 0.1667, 0.3332], ["N", 0.3333, 0.5, 0.3332], ["N", 0.5, 0.8333, 0.3332], ["N", 0.5, 0.3333, 0.3332], ["N", 0.6667, 0.6667, 0.3332], ["N", 0.8333, 1.0, 0.3332], ["N", 0.6667, 0.1667, 0.3332], ["N", 0.8333, 0.5, 0.3332], ["N", 0.0, 0.8333, 0.3332], ["N", 1.0, 0.3333, 0.3332], ["H", 0.3333, 1.0, 0.3133], ["H", 0.1667, 0.1667, 0.3133], ["H", 0.3333, 0.5, 0.3133], ["H", 0.5, 0.8333, 0.3133], ["H", 0.6667, 0.6667, 0.3133], ["H", 0.6667, 0.1667, 0.3133], ["H", 0.8333, 0.5, 0.3133], ["H", 0.0, 0.8333, 0.3133], ["H", 1.0, 0.3333, 0.3133], ["Ga", 0.9962, 0.5076, 0.0017], ["Ga", 0.1792, 0.8403, 0.9965], ["Ga", 0.0041, 0.9992, 0.9959], ["Ga", 0.1605, 0.3329, 0.0002], ["Ga", 0.3292, 0.6641, 0.007], ["Ga", 0.3338, 0.1687, 0.9996], ["Ga", 0.4965, 0.5016, 0.9957], ["Ga", 0.6656, 0.832, 0.0001], ["Ga", 0.4982, 0.0016, 0.0064], ["Ga", 0.6657, 0.3358, 0.0007], ["Ga", 0.8287, 0.6651, 0.9979], ["Ga", 0.8361, 0.1723, 0.9986], ["N", 0.1677, 0.6724, 0.0133], ["N", 0.3337, 0.0024, 0.0138], ["N", 0.1644, 0.1677, 0.0119], ["N", 0.3313, 0.4985, 0.0126], ["N", 0.4979, 0.8331, 0.0131], ["N", 0.4988, 0.3367, 0.0123], ["N", 0.6632, 0.6666, 0.012], ["N", 0.8342, 0.003, 0.0113], ["N", 0.6679, 0.1671, 0.0124], ["N", 0.8299, 0.5025, 0.0136], ["N", 0.0045, 0.8314, 0.0101], ["N", 0.9964, 0.3381, 0.0128], ["Ga", 0.165, 0.6681, 0.0515], ["Ga", 0.331, 0.0002, 0.0515], ["Ga", 0.1654, 0.1656, 0.0499], ["Ga", 0.3339, 0.4973, 0.0511], ["Ga", 0.5016, 0.8335, 0.0522], ["Ga", 0.4994, 0.3342, 0.05], ["Ga", 0.6663, 0.6655, 0.0499], ["Ga", 0.835, 0.001, 0.0496], ["Ga", 0.6692, 0.1689, 0.0512], ["Ga", 0.8325, 0.5012, 0.051], ["Ga", 0.0002, 0.833, 0.0489], ["Ga", 0.9995, 0.3337, 0.0507], ["N", 0.0, 0.5, 0.0633], ["N", 0.1667, 0.8333, 0.0633], ["N", 0.0, 0.0, 0.0633], ["N", 0.1667, 0.3333, 0.0633], ["N", 0.3333, 0.6667, 0.0633], ["N", 0.3333, 0.1667, 0.0633], ["N", 0.5, 0.5, 0.0633], ["N", 0.6667, 0.8333, 0.0633], ["N", 0.5, 0.0, 0.0633], ["N", 0.6667, 0.3333, 0.0633], ["N", 0.8333, 0.6667, 0.0633], ["N", 0.8333, 0.1667, 0.0633], ["Ga", 0.0, 0.5, 0.1016], ["Ga", 0.1667, 0.8333, 0.1016], ["Ga", 0.0, 0.0, 0.1016], ["Ga", 0.1667, 0.3333, 0.1016], ["Ga", 0.3333, 0.6667, 0.1016], ["Ga", 0.3333, 0.1667, 0.1016], ["Ga", 0.5, 0.5, 0.1016], ["Ga", 0.6667, 0.8333, 0.1016], ["Ga", 0.5, 0.0, 0.1016], ["Ga", 0.6667, 0.3333, 0.1016], ["Ga", 0.8333, 0.6667, 0.1016], ["Ga", 0.8333, 0.1667, 0.1016], ["N", 0.1667, 0.6667, 0.1142], ["N", 0.3333, 1.0, 0.1142], ["N", 0.1667, 0.1667, 0.1142], ["N", 0.3333, 0.5, 0.1142], ["N", 0.5, 0.8333, 0.1142], ["N", 0.5, 0.3333, 0.1142], ["N", 0.6667, 0.6667, 0.1142], ["N", 0.8333, 1.0, 0.1142], ["N", 0.6667, 0.1667, 0.1142], ["N", 0.8333, 0.5, 0.1142], ["N", 0.0, 0.8333, 0.1142], ["N", 1.0, 0.3333, 0.1142], ["Ga", 0.1667, 0.6667, 0.1525], ["Ga", 0.3333, 1.0, 0.1525], ["Ga", 0.1667, 0.1667, 0.1525], ["Ga", 0.3333, 0.5, 0.1525], ["Ga", 0.5, 0.8333, 0.1525], ["Ga", 0.5, 0.3333, 0.1525], ["Ga", 0.6667, 0.6667, 0.1525], ["Ga", 0.8333, 1.0, 0.1525], ["Ga", 0.6667, 0.1667, 0.1525], ["Ga", 0.8333, 0.5, 0.1525], ["Ga", 0.0, 0.8333, 0.1525], ["Ga", 1.0, 0.3333, 0.1525], ["N", 0.0, 0.5, 0.165], ["N", 0.1667, 0.8333, 0.165], ["N", 0.0, 0.0, 0.165], ["N", 0.1667, 0.3333, 0.165], ["N", 0.3333, 0.6667, 0.165], ["N", 0.3333, 0.1667, 0.165], ["N", 0.5, 0.5, 0.165], ["N", 0.6667, 0.8333, 0.165], ["N", 0.5, 0.0, 0.165], ["N", 0.6667, 0.3333, 0.165], ["N", 0.8333, 0.6667, 0.165], ["N", 0.8333, 0.1667, 0.165], ["Ga", 0.0, 0.5, 0.2033], ["Ga", 0.1667, 0.8333, 0.2033], ["Ga", 0.0, 0.0, 0.2033], ["Ga", 0.1667, 0.3333, 0.2033], ["Ga", 0.3333, 0.6667, 0.2033], ["Ga", 0.3333, 0.1667, 0.2033], ["Ga", 0.5, 0.5, 0.2033], ["Ga", 0.6667, 0.8333, 0.2033], ["Ga", 0.5, 0.0, 0.2033], ["Ga", 0.6667, 0.3333, 0.2033], ["Ga", 0.8333, 0.6667, 0.2033], ["Ga", 0.8333, 0.1667, 0.2033], ["N", 0.1667, 0.6667, 0.2158], ["N", 0.3333, 1.0, 0.2158], ["N", 0.1667, 0.1667, 0.2158], ["N", 0.3333, 0.5, 0.2158], ["N", 0.5, 0.8333, 0.2158], ["N", 0.5, 0.3333, 0.2158], ["N", 0.6667, 0.6667, 0.2158], ["N", 0.8333, 1.0, 0.2158], ["N", 0.6667, 0.1667, 0.2158], ["N", 0.8333, 0.5, 0.2158], ["N", 0.0, 0.8333, 0.2158], ["N", 1.0, 0.3333, 0.2158], ["H", 0.3333, 1.0, 0.2358], ["H", 0.1667, 0.1667, 0.2358], ["H", 0.3333, 0.5, 0.2358], ["H", 0.5, 0.8333, 0.2358], ["H", 0.6667, 0.6667, 0.2358], ["H", 0.6667, 0.1667, 0.2358], ["H", 0.8333, 0.5, 0.2358], ["H", 0.0, 0.8333, 0.2358], ["H", 1.0, 0.3333, 0.2358], ["Zr", 0.8783, 0.0251, 0.8292], ["Sr", 0.7558, 0.7377, 0.8856], ["Zr", 0.3488, 0.0325, 0.9336], ["O", 0.2103, 0.5212, 0.5793], ["Sr", 0.6867, 0.2098, 0.9281], ["O", 0.4889, 0.2531, 0.9246], ["Zr", 0.5854, 0.0785, 0.6661], ["Sr", 0.9539, 0.243, 0.7709], ["O", 0.7165, 0.8531, 0.5835], ["O", 0.8598, 0.6481, 0.585], ["O", 0.715, 0.9016, 0.7435], ["O", 0.721, 0.5604, 0.7545], ["Sr", 0.7355, 0.6136, 0.8092], ["N", 0.4814, 0.496, 0.9592], ["Zr", 0.0741, 0.9735, 0.795], ["N", 0.3049, 0.5867, 0.7147], ["O", 0.9395, 0.9149, 0.8557], ["Sr", 0.4831, 0.3377, 0.8813], ["Zr", 0.5022, 0.6607, 0.8437], ["O", 0.4308, 0.6956, 0.6231], ["O", 0.2487, 0.3208, 0.8908], ["O", 0.4285, 0.1198, 0.7125], ["Sr", 0.5266, 0.966, 0.7265], ["Zr", 0.8555, 0.4816, 0.8861], ["O", 0.52, 0.61, 0.804], ["N", 0.4828, 0.2426, 0.7683], ["Zr", 0.0529, 0.4358, 0.9438], ["Sr", 0.946, 0.8821, 0.6011], ["O", 0.646, 0.3038, 0.5856], ["O", 0.7954, 0.4291, 0.7978], ["N", 0.0089, 0.2297, 0.7208], ["Sr", 0.1223, 0.6167, 0.8142], ["Zr", 0.589, 0.868, 0.6099], ["O", 0.8759, 0.1417, 0.8588], ["O", 0.8744, 0.441, 0.619], ["O", 0.6105, 0.6188, 0.6891], ["Sr", 0.2875, 0.3987, 0.8028], ["O", 0.9777, 0.5101, 0.8543], ["O", 0.1641, 0.8698, 0.8154], ["O", 0.063, 0.6753, 0.6482], ["O", 0.169, 0.8687, 0.5875], ["Sr", 0.4527, 0.7331, 0.931], ["N", 0.204, 0.9966, 0.9077], ["O", 0.3432, 0.3401, 0.7197], ["O", 0.9234, 0.3882, 0.9116], ["N", 0.9074, 0.8948, 0.6939], ["O", 0.7856, 0.2903, 0.7423], ["Sr", 0.0173, 0.7796, 0.9386], ["Sr", 0.3307, 0.4389, 0.6109], ["O", 0.1071, 0.6858, 0.7357], ["Sr", 0.9417, 0.7552, 0.735], ["O", 0.6944, 0.5103, 0.9069], ["N", 0.075, 0.1453, 0.8096], ["Sr", 0.3673, 0.9884, 0.7869], ["Sr", 0.389, 0.0803, 0.6055], ["Zr", 0.3357, 0.1734, 0.7388], ["O", 0.6416, 0.8477, 0.9649], ["O", 0.7973, 0.9617, 0.9101], ["Zr", 0.8599, 0.2847, 0.7054], ["Sr", 0.6353, 0.9781, 0.879], ["O", 0.866, 0.8595, 0.7975], ["Sr", 0.4487, 0.6777, 0.6701], ["Sr", 0.6251, 0.8524, 0.7868], ["N", 0.9843, 0.1595, 0.5746], ["Sr", 0.8953, 0.0568, 0.6571], ["N", 0.0226, 0.4242, 0.6805], ["Sr", 0.1776, 0.7319, 0.6897], ["Sr", 0.1143, 0.6453, 0.6059], ["O", 0.1416, 0.3489, 0.965], ["Sr", 0.0388, 0.1, 0.8883], ["Zr", 0.7115, 0.4883, 0.6059], ["O", 0.7981, 0.6352, 0.9627], ["O", 0.7233, 0.3011, 0.6774], ["Zr", 0.2379, 0.6335, 0.7499], ["O", 0.5211, 0.973, 0.5862], ["N", 0.7466, 0.0745, 0.6945], ["O", 0.3207, 0.1363, 0.9654], ["O", 0.5531, 0.5066, 0.5875], ["N", 0.6794, 0.0306, 0.6358], ["O", 0.1506, 0.4806, 0.779], ["Sr", 0.7972, 0.2824, 0.8332], ["O", 0.8899, 0.6161, 0.6894], ["O", 0.441, 0.8912, 0.6808], ["Zr", 0.8992, 0.4902, 0.6595], ["O", 0.3061, 0.218, 0.5845], ["O", 0.4723, 0.1507, 0.6481], ["O", 0.8416, 0.1808, 0.9615], ["O", 0.012, 0.549, 0.9666], ["O", 0.498, 0.7172, 0.8828], ["O", 0.8121, 0.8313, 0.6392], ["Zr", 0.6314, 0.4638, 0.9449], ["Sr", 0.275, 0.2821, 0.9377], ["N", 0.3953, 0.8085, 0.7657], ["O", 0.7082, 0.5199, 0.6441], ["Zr", 0.6928, 0.3745, 0.764], ["O", 0.6873, 0.2986, 0.8732], ["O", 0.6766, 0.3338, 0.9655], ["N", 0.9827, 0.9818, 0.9596], ["O", 0.7807, 0.0983, 0.8037], ["O", 0.2959, 0.404, 0.6644], ["O", 0.9515, 0.6884, 0.8928], ["Zr", 0.8205, 0.993, 0.9484], ["Sr", 0.1851, 0.4864, 0.8793], ["O", 0.2909, 0.565, 0.8369], ["Zr", 0.7966, 0.7149, 0.672], ["Sr", 0.5, 0.3382, 0.6779], ["Sr", 0.1185, 0.8579, 0.8653], ["O", 0.2135, 0.5658, 0.9244], ["O", 0.2392, 0.8567, 0.9623], ["Zr", 0.1927, 0.3908, 0.6988], ["Zr", 0.8613, 0.0126, 0.7174], ["Sr", 0.7937, 0.216, 0.6024], ["N", 0.1639, 0.0073, 0.7588], ["Sr", 0.5308, 0.5829, 0.7333], ["O", 0.6059, 0.5602, 0.8526], ["O", 0.4969, 0.978, 0.9206], ["O", 0.6488, 0.8622, 0.8376]]}, "definitions": "The barrier for holes is the channel's valence edge less the insulator's, and that for electrons is the insulator's conduction edge less the channel's. By our own rule, the glass's valence edge passes over one filled level for every 20 anions, which in oxides usually puts it 0.2 to 0.7 eV under the highest, and with nitrogen can put it further. Its conduction edge passes over up to as many empty levels that are spread over fewer than ten atoms.", "run_times": ["r²SCAN and HSE06 on the channel's crystal (4 atoms): 11 s on 16 vCPUs (Intel Xeon).", "melt, quench and vibrations of the glass with PET-MAD, 6 runs (102 atoms): 795 to 1,786 s each on 4 vCPUs (AMD EPYC, Intel Xeon).", "r²SCAN relaxation of the glass in the DFT code, 6 runs (102 atoms): 245 to 1,471 s each on 16 vCPUs (AMD EPYC, Intel Xeon).", "levels of the glass in the DFT code, once with HSE06 and twice with dielectric-dependent PBE0, 6 runs (102 atoms): 294 to 560 s each on 16 vCPUs (AMD EPYC, Intel Xeon).", "melt and quench of the insulator on the channel with PET-MAD, 10 runs (285 atoms): 606 to 1,648 s each on 16 vCPUs (AMD EPYC, Intel Xeon).", "r²SCAN relaxation of the stack in the DFT code, 10 runs (375 atoms): 519 to 2,625 s each on 16 vCPUs (AMD EPYC, Intel Xeon)."]}